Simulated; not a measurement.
{"material": "V₃Pt on AlSb(110)", "family": "metallic compounds on III–V and II–VI semiconductors", "design": {"semiconductor": "AlSb", "face": "(110)", "contact": "V3Pt"}, "name": "V₃Pt on AlSb(110)", "semiconductor": "AlSb", "semiconductor_face": "(110)", "contact": "V3Pt", "contact_structure": "relaxed from COD 1538794", "contact_space_group": "Pm-3n", "spin": "none, so any magnetic order is left out", "terminating_element": null, "segregated_element": null, "method": "Periodic cells of alternating semiconductor and contact, each with two interfaces and its own orientation of the contact, which takes the strain. The learned potential PET-MAD chose each cell's endings and arrangement. Our DFT code then relaxed all but the semiconductor's middle in r²SCAN (PAW, 480 eV). A barrier joins r²SCAN's Fermi level to the bulk's HSE06 band edges through the electrostatic potential in that middle, with spin–orbit coupling in the valence edge. It and the interface energy are means of the cell's two interfaces. The interface energy is against the bulk semiconductor and the strained contact, whose strain energy is the learned potential's, at the chemical potentials given, which are in the middle of any range that is left free, and against the pure element for any added atoms. That with no reservoir has each cell at the potentials that favour it least, of those that the two crystals allow. A relaxation has settled once its forces are under 0.12 eV/Å and the next step promises under 0.03 eV, or once they are under 0.35 eV/Å and two steps have gained under 0.03 eV.", "check_against_measurements": {"summary": "This method failed its comparison with measurements on such contacts. Against 47 published barriers of cleanly laid contacts on III–V crystals, nearly all pure metals and two on an antimony-covered face, it was 0.30 eV off (root mean square), and 0.19 eV too low on average. The difference between two contacts on one crystal was 0.22 eV off, which is worse than the 0.17 eV of predicting none, though the difference between two semiconductors under one metal did beat that. These compounds, the ordered alloys and interface energies are unchecked. So these values are this method's, and aren't known to be a real contact's.", "properties": {}}, "notes": ["with one cell, the barrier is that of the arrangement found, and another search could give a different one", "every interface is clean and at 0 K; the search lets the outer 3 to 4 Å of each crystal mix, which for a reactive metal can take up most or all of the contact, as that may be only 11 Å thick", "the search is short and can miss the lowest arrangement, and the barriers have no image lowering or band bending", "the k-mesh is shifted to leave out the zone's centre, so states at a band's very edge aren't sampled; a negative barrier means that the Fermi level lies in the band, and its size is rough", "VASP supplied the band edges' small steps from the k-mesh to the true extrema, and the spin–orbit shift"], "electron_barrier_eV": 0.88, "hole_barrier_eV": 0.69, "hse06_band_gap_eV": 1.57, "interface_energy_J_per_m2": 0.56, "interface_energy_with_no_reservoir_J_per_m2": 1.03, "values_are": "means over the cells", "cells_without_a_result": 0, "barrier_standard_error_eV": 0.14, "barrier_standard_error_is": "from the 0.14 eV by which such a contact's cells usually scatter", "chemical_potentials_against_the_elements_eV": {"Al": -0.27, "Sb": -0.27, "V": -0.32, "Pt": -0.97}, "cells": [{"contact_face": "(110)", "contact_strains_percent": [5.5, 5.5], "area_angstrom2": 108.0, "formula": "Al55Pt30Sb53V72", "electron_barrier_eV": 0.88, "hole_barrier_eV": 0.69, "interface_energy_J_per_m2": 0.56, "rough_electron_barriers_at_the_semiconductors_upper_and_lower_faces_from_the_field_in_its_middle_eV": [0.97, 0.8], "k_mesh": [4, 2, 1], "largest_force_eV_per_angstrom": 0.065, "relaxation_settled": true, "thickest_mixed_layer_angstrom": 0.0, "contact_atoms": 102, "contact_atoms_over_3.6_angstrom_from_the_semiconductors": 66, "structure_from_the_learned_potential": {"lattice_angstrom": [[8.74, 0.0, 0.0], [0.0, 12.361, 0.0], [-3.005, -2.033, 42.21]], "species": ["Pt", "Pt", "Pt", "Pt", "Pt", "Pt", "V", "V", "V", "V", "V", "V", "V", "V", "V", "V", "V", "V", "V", "V", "V", "V", "V", "V", "Pt", "Pt", "Pt", "Pt", "Pt", "Pt", "Al", "Al", "Al", "Sb", "Sb", "Sb", "Al", "Al", "Sb", "Sb", "Sb", "Sb", "Al", "Sb", "Al", "Al", "Sb", "Al", "Sb", "Al", "Al", "Sb", "Al", "Sb", "Sb", "Al", "Sb", "Al", "Sb", "Al", "Sb", "Al", "Sb", "Al", "Al", "Al", "Al", "Al", "Sb", "Sb", "Sb", "Sb", "Al", "Al", "Al", "Al", "Sb", "Sb", "Sb", "Sb", "Al", "Al", "Al", "Al", "Sb", "Sb", "Sb", "Sb", "Al", "Al", "Al", "Al", "Sb", "Sb", "Sb", "Sb", "Al", "Al", "Al", "Al", "Sb", "Sb", "Sb", "Sb", "Al", "Al", "Al", "Al", "Sb", "Sb", "Sb", "Sb", "Al", "Sb", "Sb", "Al", "Al", "Sb", "Al", "Sb", "Al", "Sb", "Al", "Al", "Sb", "Sb", "Sb", "Al", "Sb", "Sb", "Al", "Al", "Sb", "Sb", "Al", "Al", "Al", "Al", "Pt", "Pt", "Pt", "Pt", "Pt", "Pt", "V", "V", "V", "V", "V", "V", "V", "V", "V", "V", "V", "V", "V", "V", "V", "V", "V", "V", "Pt", "Pt", "Pt", "Pt", "Pt", "Pt", "V", "V", "V", "V", "V", "V", "V", "V", "V", "V", "V", "V", "V", "V", "V", "V", "V", "V", "Pt", "Pt", "Pt", "Pt", "Pt", "Pt", "V", "V", "V", "V", "V", "V", "V", "V", "V", "V", "V", "V", "V", "V", "V", "V", "V", "V"], "cartesian_positions_angstrom": [[6.853, 4.713, -19.004], [8.306, 8.852, -18.996], [1.014, 0.588, -18.963], [2.481, 4.723, -18.947], [3.929, 8.842, -18.959], [5.397, 0.582, -18.95], [0.256, 6.239, -18.22], [6.147, 7.31, -18.214], [3.196, 2.137, -18.176], [3.216, 11.449, -18.164], [0.351, 3.205, -18.15], [6.078, 10.366, -18.15], [6.167, 2.643, -17.417], [4.68, 4.734, -17.357], [1.739, 8.805, -17.371], [3.196, 6.767, -17.352], [7.592, 0.616, -17.337], [0.245, 10.889, -17.316], [7.608, 5.339, -16.622], [7.506, 8.286, -16.63], [1.845, 1.085, -16.58], [4.715, 9.431, -16.557], [4.509, 0.087, -16.528], [1.753, 4.224, -16.467], [1.028, 6.798, -15.806], [5.338, 6.901, -15.76], [2.44, 10.77, -15.731], [8.319, 2.598, -15.707], [4.012, 2.606, -15.707], [6.772, 11.006, -15.687], [6.11, 4.026, -15.09], [6.174, 1.288, -14.922], [3.089, 8.175, -14.911], [0.242, 12.344, -14.71], [0.361, 9.229, -14.702], [3.623, 5.128, -14.582], [1.877, 2.529, -14.338], [6.193, 8.784, -14.324], [8.699, 4.861, -14.16], [4.516, 11.063, -14.088], [2.311, 7.822, -12.147], [6.495, 1.623, -12.126], [4.3, 6.093, -11.978], [6.505, 7.634, -11.958], [8.709, 0.17, -11.924], [0.094, 6.307, -11.898], [2.188, 1.624, -11.853], [4.377, 0.09, -11.758], [8.735, 10.758, -9.923], [6.565, 3.119, -9.886], [2.214, 9.272, -9.885], [8.745, 4.668, -9.807], [6.539, 9.239, -9.819], [4.373, 4.61, -9.788], [4.38, 10.789, -9.726], [2.174, 3.144, -9.704], [6.585, 1.558, -7.696], [8.73, 12.31, -7.688], [2.176, 7.74, -7.683], [4.368, 6.21, -7.626], [6.563, 7.727, -7.634], [8.738, 6.192, -7.616], [2.168, 1.51, -7.62], [4.389, 0.034, -7.596], [2.185, 3.09, -5.463], [2.185, 9.27, -5.463], [6.555, 3.09, -5.463], [6.555, 9.27, -5.463], [0.0, 10.816, -5.463], [0.0, 4.635, -5.463], [4.37, 10.816, -5.463], [4.37, 4.635, -5.463], [4.37, 6.18, -3.278], [4.37, 0.0, -3.278], [0.0, 6.18, -3.278], [0.0, 0.0, -3.278], [2.185, 1.545, -3.278], [2.185, 7.725, -3.278], [6.555, 1.545, -3.278], [6.555, 7.725, -3.278], [6.555, 9.27, -1.092], [6.555, 3.09, -1.092], [2.185, 9.27, -1.092], [2.185, 3.09, -1.092], [4.37, 4.635, -1.092], [4.37, 10.816, -1.092], [0.0, 4.635, -1.092], [0.0, 10.816, -1.092], [0.0, 0.0, 1.092], [0.0, 6.18, 1.092], [4.37, 0.0, 1.092], [4.37, 6.18, 1.092], [6.555, 7.725, 1.092], [6.555, 1.545, 1.092], [2.185, 7.725, 1.092], [2.185, 1.545, 1.092], [2.185, 3.09, 3.278], [2.185, 9.27, 3.278], [6.555, 3.09, 3.278], [6.555, 9.27, 3.278], [0.0, 10.816, 3.278], [0.0, 4.635, 3.278], [4.37, 10.816, 3.278], [4.37, 4.635, 3.278], [4.37, 6.18, 5.463], [4.37, 0.0, 5.463], [0.0, 6.18, 5.463], [0.0, 0.0, 5.463], [2.185, 1.545, 5.463], [2.185, 7.725, 5.463], [6.555, 1.545, 5.463], [6.555, 7.725, 5.463], [6.567, 9.358, 7.546], [-0.001, 4.569, 7.564], [4.358, 10.822, 7.631], [2.185, 3.066, 7.624], [2.145, 9.303, 7.664], [4.381, 4.579, 7.675], [6.576, 3.042, 7.683], [8.73, 10.861, 7.713], [0.007, 6.238, 9.578], [6.561, 7.771, 9.648], [4.352, 6.311, 9.701], [4.423, 0.135, 9.701], [2.106, 1.461, 9.739], [2.144, 7.754, 9.88], [6.632, 1.63, 9.973], [8.683, 12.204, 10.079], [4.533, 10.996, 11.941], [0.18, 4.932, 11.939], [6.267, 8.766, 12.096], [1.886, 2.566, 12.108], [1.272, 10.67, 12.316], [4.598, 6.06, 12.47], [1.697, 7.711, 12.646], [7.283, 2.127, 12.677], [7.485, 11.676, 12.732], [4.693, 3.142, 12.878], [2.491, 4.626, 13.475], [6.737, 4.586, 13.485], [3.965, 8.726, 13.494], [0.773, 0.79, 13.515], [8.259, 8.901, 13.525], [5.338, 0.664, 13.564], [3.072, 11.472, 14.258], [0.156, 6.313, 14.288], [0.266, 3.288, 14.326], [5.954, 10.376, 14.356], [6.183, 7.26, 14.353], [3.08, 2.003, 14.428], [3.112, 6.812, 15.044], [0.193, 10.965, 15.116], [1.724, 8.885, 15.11], [4.576, 4.735, 15.172], [7.445, 0.627, 15.199], [6.023, 2.66, 15.223], [1.626, 4.226, 15.929], [4.604, 9.413, 15.94], [7.531, 5.311, 15.94], [1.682, 1.118, 15.978], [7.491, 8.327, 15.965], [4.504, 0.052, 15.997], [0.966, 6.82, 16.722], [8.231, 2.698, 16.749], [5.288, 6.817, 16.734], [2.37, 10.909, 16.749], [6.763, 10.914, 16.762], [3.827, 2.687, 16.786], [6.03, 4.237, 17.524], [0.195, 0.11, 17.525], [3.123, 8.344, 17.503], [6.022, 1.135, 17.545], [0.198, 9.376, 17.511], [3.124, 5.26, 17.514], [3.112, 0.614, 18.384], [6.026, 8.859, 18.378], [0.206, 4.76, 18.356], [4.562, 10.922, 18.369], [7.49, 6.803, 18.348], [1.65, 2.687, 18.394], [4.565, 3.198, 19.23], [7.467, 11.426, 19.23], [1.651, 7.319, 19.206], [7.5, 2.181, 19.224], [1.672, 10.417, 19.221], [4.588, 6.297, 19.213], [5.301, 0.617, 20.007], [8.219, 8.864, 19.992], [2.381, 4.754, 19.99], [0.924, 0.616, 20.006], [3.839, 8.866, 19.995], [6.772, 4.754, 19.99], [3.116, 2.18, 20.759], [6.034, 10.409, 20.772], [0.215, 6.3, 20.764], [3.104, 11.428, 20.787], [6.022, 7.323, 20.76], [0.193, 3.188, 20.782], [0.2, 10.92, 21.627], [3.11, 6.813, 21.608], [6.038, 2.68, 21.611], [1.652, 8.858, 21.619], [4.572, 4.752, 21.596], [7.483, 0.62, 21.636], [1.65, 1.14, 22.479], [4.576, 9.385, 22.48], [7.492, 5.267, 22.46], [4.582, 0.115, 22.484], [7.479, 8.352, 22.472], [1.657, 4.229, 22.479]]}, "structure_relaxed_in_r2scan": {"lattice_angstrom": [[8.74, 0.0, 0.0], [0.0, 12.361, 0.0], [-2.993, -2.032, 42.203]], "species": ["Pt", "Pt", "Pt", "Pt", "Pt", "Pt", "V", "V", "V", "V", "V", "V", "V", "V", "V", "V", "V", "V", "V", "V", "V", "V", "V", "V", "Pt", "Pt", "Pt", "Pt", "Pt", "Pt", "Al", "Al", "Al", "Sb", "Sb", "Sb", "Al", "Al", "Sb", "Sb", "Sb", "Sb", "Al", "Sb", "Al", "Al", "Sb", "Al", "Sb", "Al", "Al", "Sb", "Al", "Sb", "Sb", "Al", "Sb", "Al", "Sb", "Al", "Sb", "Al", "Sb", "Al", "Al", "Al", "Al", "Al", "Sb", "Sb", "Sb", "Sb", "Al", "Al", "Al", "Al", "Sb", "Sb", "Sb", "Sb", "Al", "Al", "Al", "Al", "Sb", "Sb", "Sb", "Sb", "Al", "Al", "Al", "Al", "Sb", "Sb", "Sb", "Sb", "Al", "Al", "Al", "Al", "Sb", "Sb", "Sb", "Sb", "Al", "Al", "Al", "Al", "Sb", "Sb", "Sb", "Sb", "Al", "Sb", "Sb", "Al", "Al", "Sb", "Al", "Sb", "Al", "Sb", "Al", "Al", "Sb", "Sb", "Sb", "Al", "Sb", "Sb", "Al", "Al", "Sb", "Sb", "Al", "Al", "Al", "Al", "Pt", "Pt", "Pt", "Pt", "Pt", "Pt", "V", "V", "V", "V", "V", "V", "V", "V", "V", "V", "V", "V", "V", "V", "V", "V", "V", "V", "Pt", "Pt", "Pt", "Pt", "Pt", "Pt", "V", "V", "V", "V", "V", "V", "V", "V", "V", "V", "V", "V", "V", "V", "V", "V", "V", "V", "Pt", "Pt", "Pt", "Pt", "Pt", "Pt", "V", "V", "V", "V", "V", "V", "V", "V", "V", "V", "V", "V", "V", "V", "V", "V", "V", "V"], "cartesian_positions_angstrom": [[6.863, 4.723, -19.007], [8.292, 8.837, -18.994], [1.024, 0.612, -18.952], [2.461, 4.708, -18.962], [3.94, 8.85, -18.971], [5.38, 0.596, -18.95], [0.262, 6.266, -18.246], [6.109, 7.276, -18.256], [3.231, 2.176, -18.187], [3.196, 11.418, -18.176], [0.322, 3.213, -18.155], [6.099, 10.39, -18.168], [6.187, 2.663, -17.391], [4.693, 4.728, -17.381], [1.728, 8.788, -17.335], [3.202, 6.772, -17.34], [7.568, 0.606, -17.296], [0.246, 10.872, -17.284], [7.643, 5.32, -16.647], [7.485, 8.27, -16.663], [1.852, 1.124, -16.633], [4.701, 9.407, -16.611], [4.538, 0.06, -16.563], [1.758, 4.218, -16.516], [1.006, 6.75, -15.824], [5.382, 6.848, -15.778], [2.461, 10.8, -15.759], [8.336, 2.618, -15.698], [4.007, 2.623, -15.726], [6.765, 10.932, -15.694], [6.102, 4.085, -15.077], [6.126, 1.316, -14.935], [3.11, 8.201, -14.931], [0.274, 12.362, -14.75], [0.328, 9.211, -14.721], [3.58, 5.127, -14.572], [1.905, 2.522, -14.335], [6.153, 8.76, -14.331], [8.688, 4.846, -14.144], [4.533, 11.069, -14.088], [2.322, 7.82, -12.161], [6.506, 1.642, -12.126], [4.313, 6.087, -12.002], [6.521, 7.631, -11.956], [8.702, 0.148, -11.98], [0.113, 6.305, -11.893], [2.182, 1.604, -11.862], [4.39, 0.094, -11.791], [8.732, 10.772, -9.932], [6.57, 3.111, -9.877], [2.213, 9.269, -9.896], [8.747, 4.671, -9.794], [6.542, 9.24, -9.825], [4.372, 4.606, -9.8], [4.38, 10.796, -9.747], [2.174, 3.133, -9.718], [6.58, 1.553, -7.68], [8.733, 12.315, -7.694], [2.181, 7.742, -7.677], [4.37, 6.2, -7.642], [6.557, 7.73, -7.629], [8.74, 6.2, -7.615], [2.17, 1.514, -7.614], [4.387, 0.023, -7.613], [2.185, 3.09, -5.463], [2.185, 9.27, -5.463], [6.555, 3.09, -5.463], [6.555, 9.27, -5.463], [0.0, 10.816, -5.463], [0.0, 4.635, -5.463], [4.37, 10.816, -5.463], [4.37, 4.635, -5.463], [4.37, 6.18, -3.278], [4.37, 0.0, -3.278], [0.0, 6.18, -3.278], [0.0, 0.0, -3.278], [2.185, 1.545, -3.278], [2.185, 7.725, -3.278], [6.555, 1.545, -3.278], [6.555, 7.725, -3.278], [6.555, 9.27, -1.092], [6.555, 3.09, -1.092], [2.185, 9.27, -1.092], [2.185, 3.09, -1.092], [4.37, 4.635, -1.092], [4.37, 10.816, -1.092], [0.0, 4.635, -1.092], [0.0, 10.816, -1.092], [0.0, 0.0, 1.092], [0.0, 6.18, 1.092], [4.37, 0.0, 1.092], [4.37, 6.18, 1.092], [6.555, 7.725, 1.092], [6.555, 1.545, 1.092], [2.185, 7.725, 1.092], [2.185, 1.545, 1.092], [2.185, 3.09, 3.278], [2.185, 9.27, 3.278], [6.555, 3.09, 3.278], [6.555, 9.27, 3.278], [0.0, 10.816, 3.278], [0.0, 4.635, 3.278], [4.37, 10.816, 3.278], [4.37, 4.635, 3.278], [4.37, 6.18, 5.463], [4.37, 0.0, 5.463], [0.0, 6.18, 5.463], [0.0, 0.0, 5.463], [2.185, 1.545, 5.463], [2.185, 7.725, 5.463], [6.555, 1.545, 5.463], [6.555, 7.725, 5.463], [6.564, 9.355, 7.556], [-0.009, 4.58, 7.569], [4.353, 10.832, 7.63], [2.169, 3.056, 7.644], [2.14, 9.309, 7.673], [4.356, 4.594, 7.684], [6.557, 3.064, 7.681], [8.72, 10.875, 7.714], [0.009, 6.233, 9.606], [6.558, 7.764, 9.657], [4.344, 6.3, 9.743], [4.411, 0.156, 9.7], [2.064, 1.437, 9.751], [2.141, 7.766, 9.891], [6.592, 1.685, 9.983], [8.61, 12.197, 10.116], [4.566, 10.988, 11.924], [0.194, 4.938, 11.947], [6.281, 8.774, 12.088], [1.891, 2.553, 12.12], [1.318, 10.663, 12.324], [4.633, 6.08, 12.488], [1.661, 7.684, 12.66], [7.319, 2.127, 12.697], [7.486, 11.657, 12.697], [4.695, 3.118, 12.857], [2.495, 4.628, 13.478], [6.751, 4.604, 13.514], [3.95, 8.776, 13.491], [0.832, 0.766, 13.554], [8.246, 8.892, 13.548], [5.307, 0.664, 13.554], [3.13, 11.495, 14.307], [0.169, 6.284, 14.335], [0.266, 3.263, 14.353], [5.989, 10.386, 14.388], [6.164, 7.31, 14.391], [3.08, 2.053, 14.475], [3.104, 6.822, 15.025], [0.185, 10.967, 15.091], [1.726, 8.905, 15.108], [4.568, 4.732, 15.135], [7.444, 0.618, 15.165], [6.037, 2.653, 15.183], [1.672, 4.23, 15.938], [4.585, 9.4, 15.95], [7.519, 5.284, 15.945], [1.647, 1.114, 16.006], [7.53, 8.352, 15.982], [4.541, 0.06, 15.981], [0.96, 6.814, 16.719], [8.231, 2.709, 16.748], [5.321, 6.826, 16.727], [2.386, 10.943, 16.741], [6.76, 10.897, 16.764], [3.835, 2.661, 16.79], [6.011, 4.221, 17.52], [0.169, 0.094, 17.524], [3.117, 8.324, 17.502], [6.051, 1.14, 17.534], [0.244, 9.404, 17.515], [3.183, 5.279, 17.51], [3.114, 0.619, 18.386], [6.038, 8.864, 18.367], [0.215, 4.759, 18.35], [4.571, 10.921, 18.374], [7.505, 6.817, 18.357], [1.652, 2.694, 18.381], [4.573, 3.196, 19.222], [7.47, 11.429, 19.224], [1.664, 7.323, 19.188], [7.51, 2.181, 19.21], [1.691, 10.418, 19.206], [4.598, 6.304, 19.197], [5.306, 0.619, 20.0], [8.224, 8.867, 19.988], [2.393, 4.755, 19.973], [0.928, 0.622, 19.993], [3.853, 8.872, 19.991], [6.775, 4.759, 19.978], [3.142, 2.179, 20.762], [6.046, 10.411, 20.782], [0.229, 6.298, 20.765], [3.106, 11.432, 20.786], [6.025, 7.317, 20.765], [0.191, 3.193, 20.77], [0.208, 10.919, 21.621], [3.12, 6.817, 21.592], [6.056, 2.68, 21.592], [1.659, 8.867, 21.615], [4.579, 4.759, 21.579], [7.496, 0.614, 21.623], [1.68, 1.172, 22.454], [4.621, 9.413, 22.463], [7.531, 5.285, 22.448], [4.575, 0.085, 22.467], [7.454, 8.338, 22.457], [1.625, 4.22, 22.454]]}}], "notes_on_the_results": {"notes": ["the search could add or remove atoms at the chemical potentials given, as if from a reservoir, and the interface energy includes what that gained; had the two crystals been their only source, with pure elements left over, the same cells would give 1.03 J/m², or less if those elements reacted in turn"]}, "run_times": ["structure search with the learned potential PET-MAD (210 atoms): 1,653 s on 16 vCPUs (AMD EPYC).", "r²SCAN relaxation in our DFT code (210 atoms): 439 s on 60 vCPUs (AMD EPYC).", "r²SCAN single point in our DFT code (210 atoms): 575 s on 60 vCPUs (AMD EPYC)."]}